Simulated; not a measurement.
{"formula": "C4H4ClN3", "space_group": "P2_1/c", "property": "electric field gradients and quadrupole couplings", "method": {"name": "r²SCAN+rVV10", "program": "dft", "known_error": "In our tests on 74 crystals, 83 quadrupole couplings of various elements lay typically 10% from the measured ones, and within 25% four times in five, though small ones can be far off."}, "notes": ["The gradients are for atoms at rest. Vzz is the tensor's principal value of largest size. A coupling is the size of eQVzz/h, for the isotope's tabulated quadrupole moment Q (Stone, IAEA, INDC(NDS)-0833, 2021). A site's number counts its element's sites in the structure's order.", "Our tests had no ²H, and no ¹⁴N in a molecule. Where water or a CH₃, NH₃ or NH₄ group turns, a measured coupling is an average, and can be far smaller.", "The remaining notes are on the crystal's structure and ground state.", "In a crystal of molecules, the gap in r²SCAN+rVV10 was typically 35 to 45% narrower than by G₀W₀ in our tests."], "caution": "Some of these results are doubtful; see the notes after them.", "structure": {"cell": {"a": 7.057, "b": 6.555, "c": 10.996, "beta": 104.2}, "sites": [["C", "4e", 0.1772, 0.2181, 0.1331], ["C", "4e", 0.269, 0.1274, 0.7177], ["C", "4e", 0.2817, 0.5615, 0.0383], ["C", "4e", 0.3228, 0.5484, 0.1692], ["H", "4e", 0.0373, 0.5576, 0.6148], ["H", "4e", 0.1341, 0.0298, 0.2695], ["H", "4e", 0.2926, 0.151, 0.8179], ["H", "4e", 0.3906, 0.6744, 0.2274], ["N", "4e", 0.1263, 0.0395, 0.176], ["N", "4e", 0.1398, 0.2454, 0.0079], ["N", "4e", 0.1932, 0.0811, 0.4619], ["Cl", "4e", 0.3461, 0.7187, 0.4704]], "relaxed_in": "r²SCAN+rVV10", "starting_structure": "a measured one from the Crystallography Open Database"}, "values": {"sites": {"C1": {"Vzz_1e21_V_per_m2": 2.69, "asymmetry": 0.48}, "C2": {"Vzz_1e21_V_per_m2": 2.84, "asymmetry": 0.31}, "C3": {"Vzz_1e21_V_per_m2": 2.51, "asymmetry": 0.93}, "C4": {"Vzz_1e21_V_per_m2": 3.31, "asymmetry": 0.32}, "H1": {"Vzz_1e21_V_per_m2": 3.0, "asymmetry": 0.2, "isotope": "2H", "quadrupole_coupling_size_MHz": 0.207, "highest_NQR_line_MHz": 0.166}, "H2": {"Vzz_1e21_V_per_m2": 3.2, "asymmetry": 0.19, "isotope": "2H", "quadrupole_coupling_size_MHz": 0.221, "highest_NQR_line_MHz": 0.177}, "H3": {"Vzz_1e21_V_per_m2": 2.78, "asymmetry": 0.06, "isotope": "2H", "quadrupole_coupling_size_MHz": 0.192, "highest_NQR_line_MHz": 0.147}, "H4": {"Vzz_1e21_V_per_m2": 2.84, "asymmetry": 0.05, "isotope": "2H", "quadrupole_coupling_size_MHz": 0.196, "highest_NQR_line_MHz": 0.15}, "N1": {"Vzz_1e21_V_per_m2": -7.35, "asymmetry": 0.39, "isotope": "14N", "quadrupole_coupling_size_MHz": 3.63, "highest_NQR_line_MHz": 3.08}, "N2": {"Vzz_1e21_V_per_m2": -8.46, "asymmetry": 0.69, "isotope": "14N", "quadrupole_coupling_size_MHz": 4.18, "highest_NQR_line_MHz": 3.85}, "N3": {"Vzz_1e21_V_per_m2": -10.2, "asymmetry": 0.16, "isotope": "14N", "quadrupole_coupling_size_MHz": 5.04, "highest_NQR_line_MHz": 3.98}, "Cl": {"Vzz_1e21_V_per_m2": 35.1, "asymmetry": 0.09, "Vzz_axis": "towards a neighbouring C", "isotope": "35Cl", "quadrupole_coupling_size_MHz": 69.3, "highest_NQR_line_MHz": 34.7}}}, "ground_state": {"method": "r²SCAN+rVV10", "program": "dft", "energy_above_hull_meV_per_atom": 341, "magnetic_order": "none"}, "notes_on_the_results": {"notes": ["Among the atoms of Cl, Vzz lies along 2 different directions.", "By Löwdin's projections, Cl's p orbital along the axis of Vzz holds 1.27 electrons, and the two across it 1.93 each on average. These counts move charge from anions to cations, so they compare only between sites with like neighbours, and to about 0.03 electron. In our tests such counts followed large changes of a gradient, but not always those of about 10%.", "Where the asymmetry is near 1, Vzz's sign and axis say little.", "The remaining notes are on the crystal's structure and ground state.", "Its volume ends 8% smaller and its cell's a ends 6% shorter than in the measured structure from which it began. The calculation leaves out thermal and zero-point expansion.", "Another structure of this formula, a measured one (COD 2233704) in space group P2_1/c too, made of separate C₄H₄N₃Cl molecules whose atoms are bonded differently, lies 94 meV per atom below the crystal."]}, "run_times": {"this_property": ["r²SCAN+rVV10 single point with electric field gradients (48 atoms, 90 k-points): 15 s on 16 vCPUs (Intel Xeon).", "r²SCAN+rVV10 single point (48 atoms, 90 k-points): 34 s on 16 vCPUs (Intel Xeon).", "Together these used 13 vCPU-minutes."]}}